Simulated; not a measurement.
{"formula": "RbKSnSe2S", "space_group": "P-1", "property": "electric field gradients and quadrupole couplings", "method": {"name": "r²SCAN+rVV10", "program": "dft", "known_error": "In our tests on 74 crystals, 83 quadrupole couplings of various elements lay typically 10% from the measured ones, and within 25% four times in five, though small ones can be far off."}, "notes": ["The gradients are for atoms at rest. Vzz is the tensor's principal value of largest size. A coupling is the size of eQVzz/h, for the isotope's tabulated quadrupole moment Q (Stone, IAEA, INDC(NDS)-0833, 2021). A site's number counts its element's sites in the structure's order.", "Spin–orbit coupling is left out, which can move the gradients at and beside Sn. In our tests it moved some heavy elements' by next to nothing, and Bi's in Bi₂Se₃ by over half.", "The remaining notes are on the crystal's structure and ground state.", "The gap in r²SCAN+rVV10 is typically 20 to 30% too narrow, by our tests."], "caution": "Some of these results are doubtful; see the notes after them.", "values": {"sites": {"Rb": {"Vzz_1e21_V_per_m2": -2.94, "asymmetry": 0.71, "isotope": "87Rb", "quadrupole_coupling_size_MHz": 9.48, "highest_NQR_line_MHz": 5.12}, "K": {"Vzz_1e21_V_per_m2": 0.75, "asymmetry": 0.34, "Vzz_axis": "at 71° to its shortest bond (to S)", "isotope": "39K", "quadrupole_coupling_size_MHz": 1.09, "highest_NQR_line_MHz": 0.556}, "Sn": {"Vzz_1e21_V_per_m2": -13.1, "asymmetry": 1.0}, "Se1": {"Vzz_1e21_V_per_m2": 38.5, "asymmetry": 0.08}, "Se2": {"Vzz_1e21_V_per_m2": -29.5, "asymmetry": 0.45}, "S": {"Vzz_1e21_V_per_m2": 15.9, "asymmetry": 0.1, "isotope": "33S", "quadrupole_coupling_size_MHz": 26.8, "highest_NQR_line_MHz": 13.4}}}, "structure": {"cell": {"a": 6.951, "b": 7.63, "c": 8.552, "alpha": 75.8, "beta": 73.38, "gamma": 66.11}, "sites": [["Rb", "2i", 0.1561, 0.4687, 0.178], ["K", "2i", 0.4106, 0.7808, 0.3843], ["Sn", "2i", 0.1493, 0.9316, 0.8026], ["Se", "2i", 0.1391, 0.1851, 0.5583], ["Se", "2i", 0.2371, 0.0375, 0.0355], ["S", "2i", 0.3446, 0.6045, 0.7727]], "relaxed_in": "r²SCAN+rVV10", "starting_structure": "a calculated one from the Open Quantum Materials Database"}, "ground_state": {"method": "r²SCAN+rVV10", "program": "dft", "energy_above_hull_meV_per_atom": 5, "magnetic_order": "none"}, "notes_on_the_results": {"notes": ["Where the asymmetry is near 1, Vzz's sign and axis say little."]}, "run_times": {"this_property": ["r²SCAN+rVV10 single point with electric field gradients (12 atoms, 120 k-points): 17 s on 16 vCPUs (Intel Xeon)."]}}